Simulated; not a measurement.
{"formula": "Sr2MnPt4Sb3", "space_group": "P-4m2", "property": "magnetic moments under pressure", "method": {"name": "r²SCAN, from cells of slightly less and more volume with the shape and atoms relaxed, at 0 K", "program": "dft", "known_error": "In our tests of r²SCAN on three strongly magnetic metals, the net moment's fall with pressure was within 12% of the measured one in two of them, but three times too small in YFe₂, and in 29 crystals whose d ln m/d ln V was 1 or more, another meta-GGA found no magnetic order in half, and typically differed by a factor of two in the rest."}, "notes": ["The values leave out spin–orbit coupling.", "The remaining notes are on the crystal's structure and ground state.", "r²SCAN can give a metal moments that are too large, or that the real one lacks, and can choose the wrong order."], "caution": "Some of these results are doubtful; see the notes after them.", "values": {"log_moment_slope_with_log_volume": 0.27, "hydrostatic_bulk_modulus_GPa": 97.8}, "structure": {"cell": {"a": 4.604, "c": 10.613}, "sites": [["Sr", "2g", 0, 0.5, 0.2549], ["Mn", "1a", 0, 0, 0], ["Pt", "1c", 0.5, 0.5, 0.5], ["Pt", "1d", 0, 0, 0.5], ["Pt", "2g", 0, 0.5, 0.8778], ["Sb", "1b", 0.5, 0.5, 0], ["Sb", "2g", 0, 0.5, 0.6299]], "relaxed_in": "r²SCAN", "starting_structure": "a calculated one from the Alexandria database"}, "ground_state": {"method": "r²SCAN", "program": "dft", "energy_above_hull_meV_per_atom": 44, "magnetic_order": "antiferromagnetic"}, "notes_on_the_results": {"notes": ["With 2% less and more volume (steps of 0.02 in ln V), and the shape and atoms relaxed, in the same magnetic order, the pressure changes by +2.05 and −1.86 GPa, which is a bulk modulus of 97.8 GPa. Each 1% of volume changes a by 0.42% and c by 0.16%.", "The integral of the spin density's size, which is 0.50 μB per atom, changes by −0.55% when squeezed and by +0.52% when stretched, so d ln m/d ln V is 0.27.", "A small strain leads to a lower energy, so the structure may be unstable, and these results are for it with its symmetry kept."]}, "run_times": {"this_property": ["r²SCAN relaxation in a fixed cell, 5 runs (20 atoms, 192 k-points, spin-polarised): from 51 s (3 steps) to 2.6 min (4 steps) on 16 vCPUs, summing to 7.0 min."]}}